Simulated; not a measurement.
{"formula": "AsP5", "space_group": "Cm", "property": "phonon spectrum", "method": {"name": "harmonic phonons by finite displacements in r²SCAN+rVV10", "program": "The DFT code for the forces and phonopy 4.13 for the dynamical matrices, with our own scripts for the force constants, their interpolation and the sums", "known_error": "In our tests of r²SCAN on insulators without moments, the highest optical frequency at Γ, without any longitudinal shift, was typically 1.3% from the measured one (91 crystals) and the entropy at 298 K 1.2% (62), with nine in ten within about 6 and 4%, but one soft polar mode was 30% too low. Those tests had phonopy's usual interpolation, and not this one, which hasn't been tested against measurement. It's least sure for the softest sound waves, which it can make too stiff or too soft, and so for the displacements, above all in layers, chains or molecules."}, "notes": ["The force constants are from frozen waves at 6 distinct wavevectors, on a superlattice that is at least 6 Å across.", "The LO–TO splitting is from Born charges and ε∞ found by perturbation theory with r²SCAN.", "The optical frequencies at Γ are without the shift of the longitudinal modes.", "The sums over the modes are given whether or not the crystal survives to each temperature, and leave out anharmonicity and thermal expansion.", "An instability between the calculated wavevectors could be missed, as could a weak one to a uniform strain.", "The Debye temperature is that of a Debye spectrum with the same mean frequency, and can lie far from the usual one, which rests on the sound waves.", "Wavevectors q are in the reciprocal axes of the conventional cell."], "caution": "Some of these results are doubtful; see the notes after them.", "structure": {"cell": {"a": 10.765, "b": 3.351, "c": 8.118, "beta": 121.87}, "sites": [["As", "2a", 0, 0, 0], ["P", "2a", 0.0369, 0, 0.4886], ["P", "2a", 0.2589, 0, 0.1387], ["P", "2a", 0.4263, 0, 0.7675], ["P", "2a", 0.6025, 0, 0.701], ["P", "2a", 0.7919, 0, 0.3449]], "relaxed_in": "r²SCAN+rVV10", "starting_structure": "a calculated one from the Alexandria database"}, "values": {"has_imaginary_modes": false, "highest_frequency_cm-1": 483, "optical_frequencies_at_gamma_cm-1": [87, 130, 134, 159, 173, 212, 325, 350, 370, 400, 409, 420, 431, 461, 478], "highest_longitudinal_frequency_at_gamma_cm-1": 479, "frequencies_at_zone_boundary_cm-1": {"q = (1, 0, 1/2)": [39, 40, 67, 103, 128, 144, 158, 172, 213, 324, 352, 371, 400, 407, 420, 429, 460, 477], "q = (0, 0, 1/2)": [40, 50, 81, 97, 98, 132, 155, 161, 209, 320, 351, 372, 399, 418, 420, 430, 460, 483], "q = (1, 0, 0)": [54, 65, 85, 96, 100, 143, 160, 166, 212, 320, 352, 373, 400, 414, 421, 431, 460, 482], "q = (1/2, 1/2, 1/2)": [100, 115, 124, 140, 153, 174, 194, 224, 236, 320, 327, 371, 385, 388, 393, 405, 431, 438], "q = (1/2, 1/2, 0)": [101, 116, 122, 137, 156, 175, 194, 226, 236, 320, 326, 371, 385, 388, 394, 404, 431, 436]}, "dispersion_cm-1": {"(ζ, 0, 0)": {"ζ = 0": [0, 0, 0, 88, 129, 134, 159, 173, 212, 327, 350, 370, 400, 409, 419, 431, 461, 479], "ζ = 1/4*": [24, 30, 34, 89, 127, 136, 159, 169, 212, 325, 350, 371, 400, 410, 420, 431, 460, 479], "ζ = 1/2*": [43, 54, 55, 94, 119, 138, 159, 165, 213, 322, 351, 372, 400, 412, 420, 431, 460, 480], "ζ = 3/4*": [53, 61, 75, 97, 109, 141, 159, 165, 212, 320, 352, 373, 400, 413, 421, 431, 460, 481], "ζ = 1": [54, 65, 85, 96, 100, 143, 160, 166, 212, 320, 352, 373, 400, 414, 421, 431, 460, 482]}, "(0, ζ, 0)": {"ζ = 0": [0, 0, 0, 87, 130, 134, 159, 173, 212, 325, 350, 370, 400, 409, 419, 431, 461, 478], "ζ = 1/4*": [64, 85, 98, 122, 140, 150, 172, 212, 222, 319, 349, 362, 396, 402, 413, 428, 440, 443], "ζ = 1/2*": [103, 121, 125, 141, 149, 176, 193, 226, 232, 320, 327, 371, 385, 390, 394, 403, 432, 437], "ζ = 3/4*": [78, 84, 88, 128, 149, 156, 178, 205, 225, 319, 350, 364, 395, 401, 413, 427, 439, 446], "ζ = 1": [54, 65, 85, 96, 100, 143, 160, 166, 212, 320, 352, 373, 400, 414, 421, 431, 460, 482]}, "(0, 0, ζ)": {"ζ = 0": [0, 0, 0, 87, 129, 134, 159, 173, 212, 326, 350, 371, 400, 409, 419, 432, 461, 479], "ζ = 1/8*": [14, 24, 26, 86, 127, 135, 159, 170, 212, 325, 350, 371, 400, 410, 419, 431, 461, 479], "ζ = 1/4*": [26, 45, 47, 86, 119, 136, 160, 162, 211, 323, 350, 372, 399, 414, 420, 431, 460, 480], "ζ = 3/8*": [35, 52, 68, 92, 108, 135, 156, 161, 210, 321, 351, 372, 399, 417, 420, 430, 460, 482], "ζ = 1/2": [40, 50, 81, 97, 98, 132, 155, 161, 209, 320, 351, 372, 399, 418, 420, 430, 460, 483]}}, "density_of_states": {"bin_width_cm-1": 25, "percent_of_modes": [0, 2, 4, 7, 7, 9, 7, 4, 5, 4, 0, 0, 6, 3, 8, 7, 12, 10, 3, 1]}, "mean_frequency_cm-1": 268, "mean_frequency_by_element_cm-1": {"As": 169, "P": 287}, "debye_temperature_of_the_mean_frequency_K": 514, "widest_gap_cm-1": 75, "branch_groups": [{"branches": 9, "range_cm-1": [0, 242], "kinetic_energy_percent": {"P": 74, "As": 26}}, {"branches": 3, "range_cm-1": [317, 373], "kinetic_energy_percent": {"P": 80, "As": 20}}, {"branches": 6, "range_cm-1": [381, 483], "kinetic_energy_percent": {"P": 99}}], "zero_point_energy_meV_per_atom": 49.8, "vibrational_free_energy_meV_per_atom": {"50 K": 49, "100 K": 47, "200 K": 34, "298 K": 13, "600 K": -92, "1000 K": -290}, "vibrational_entropy_J_per_K_mol_atoms": {"50 K": 2.2, "100 K": 7.2, "200 K": 17.0, "298 K": 24.9, "600 K": 40.9, "1000 K": 53.3}, "isochoric_heat_capacity_J_per_K_mol_atoms": {"50 K": 4.5, "100 K": 10.3, "200 K": 18.0, "298 K": 21.2, "600 K": 23.9, "1000 K": 24.6}, "isochoric_specific_heat_at_298_K_J_per_g_K": 0.554, "mean_on_site_force_constant_N_per_m": {"As": 174, "P": 183}, "rms_displacement_along_one_axis_at_298_K_Å": {"As": 0.101, "P": 0.103}, "rms_displacement_along_one_axis_at_0_K_Å": {"As": 0.044, "P": 0.052}, "rms_displacement_by_axis_at_298_K_Å": {"As": {"a": 0.11, "b": 0.087, "c": 0.103}, "P": {"a": 0.114, "b": 0.088, "c": 0.114}}}, "ground_state": {"method": "r²SCAN+rVV10", "program": "dft", "energy_above_hull_meV_per_atom": 30, "magnetic_order": "none"}, "notes_on_the_results": {"notes": ["For the interpolation, each force constant, apart from the dipoles' part, which is summed by Ewald's method, is shared among its pair's periodic images, with weights that fall as the seventh power of their distance, and the shares are then adjusted to meet Born and Huang's conditions of rotational invariance and zero stress. That leaves the modes at the superlattice's own wavevectors as they were calculated.", "The zone's boundary is listed only where a wave doubles the cell. The softest mode there has 70% of its kinetic energy on P and 30% on As. P moves furthest.", "The displacements are rough, since they rest on long waves that slide layers, chains or molecules past one another.", "The dispersion's lines are in the reciprocal axes of the conventional cell, and run from Γ up to the wave that doubles the primitive cell. A point with * is interpolated, which is least sure for the lowest branches, and can make a real mode imaginary, or an imaginary one real. At ζ = 0 the longitudinal modes have their shift for that direction. On a superlattice under 10 Å across, a low mode with * can be off by half or more, as one was in our test of HfVGe.", "The remaining notes are on the crystal's structure and ground state.", "In r²SCAN+rVV10, a gap as narrow as this crystal's is often half the real one, or less."]}, "run_times": {"this_property": ["r²SCAN+rVV10 single point, 97 runs: from 9 s (6 atoms, 512 k-points) to 27 s (12 atoms, 256 k-points) on 16 vCPUs (AMD EPYC), summing to 27 min.", "r²SCAN DFPT permittivity and Born charges with their ground state (6 atoms, 300 k-points, further k-points of its own for the field's response): 51 s on 16 vCPUs (AMD EPYC).", "phonopy, phonon spectrum and thermal properties from given force constants (6 atoms): 2 s on 4 vCPUs (AMD EPYC).", "phonopy, phonon spectrum and thermal properties from given force constants (6 atoms): 11 s on 1 vCPU (Intel Xeon).", "phonopy, phonon density of states from given force constants (6 atoms): 5 s on 1 vCPU (Intel Xeon).", "phonopy, phonon dispersion from given force constants (6 atoms): 1 s on 1 vCPU (Intel Xeon).", "Together these used 7.4 vCPU-hours."]}}